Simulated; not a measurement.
{"formula": "BiCuO3", "space_group": "Pnma", "property": "Seebeck coefficient against doping and temperature", "of": {"carriers": "electrons"}, "method": {"name": "Boltzmann equation at a constant relaxation time, on r²SCAN's bands with spin–orbit coupling", "program": "The DFT code and BoltzTraP2 26.3.1", "known_error": "In our tests on 18 doped crystals with gaps under 1 eV in r²SCAN, it missed 76 measured coefficients by 24 μV/K in the median, and nine in ten by under 100. Our checks add no k-points between the lines that a note describes, so a value can occasionally be off by several times what they show, above all where many bands cross near an edge, as in a supercell."}, "notes": ["Each mass is that of one parabolic band with as many electrons and the same conductivity or Seebeck coefficient. Those are of the electrons alone, and count the undoped crystal's own among them.", "The values without an axis are for grains of all orientations side by side.", "While one sign of carrier conducts, the coefficient depends on how the relaxation time changes with energy, and not on its length. The second set of values has scattering in proportion to the density of states, which in doped crystals missed measurements by more, nearly always falling short, and sometimes had the wrong sign.", "Doping only moves the Fermi level in the static crystal's bands, which is crude at 10²¹ per cm³. Phonon drag and polarons are left out, and whether the crystal can be so doped or so heated isn't calculated.", "The remaining notes are on the crystal's structure and ground state.", "r²SCAN binds monovalent Cu in oxides too weakly against divalent Cu and the metal, by about 0.1 eV for each Cu atom in our test against measurement. So it makes Cu₂O unstable against CuO and Cu, though the real one is stable.", "r²SCAN puts Cu's and Ag's filled d levels too high, so such a compound's gap is typically 0.8 to 1.5 eV too narrow, and can close."], "caution": "Some of these results are doubtful; see the notes after them.", "values": {"net_doping_per_cm3": [1e+18, 1e+19, 1e+20, 1e+21], "seebeck_coefficient_microvolt_per_K": {"300 K": [-698, -500, -305, -126], "600 K": [-629, -573, -377, -183], "900 K": [-98, -299, -399, -210]}, "seebeck_coefficient_with_scattering_by_density_of_states_microvolt_per_K": {"300 K": [-639, -441, -248, -93], "600 K": [-571, -537, -343, -159], "900 K": [-55, -258, -380, -198]}, "seebeck_coefficient_by_axis_microvolt_per_K": {"a": {"300 K": [-706, -508, -312, -132], "600 K": [-714, -576, -379, -182], "900 K": [-374, -462, -402, -206]}, "b": {"300 K": [-694, -496, -300, -122], "600 K": [-599, -571, -376, -183], "900 K": [-11, -237, -399, -213]}, "c": {"300 K": [-691, -493, -298, -122], "600 K": [-513, -569, -375, -182], "900 K": [98, -140, -393, -212]}}, "conductivity_over_relaxation_time_1e18_per_ohm_m_s": {"300 K": [0.014, 0.14, 1.4, 12], "600 K": [0.013, 0.11, 1.1, 10], "900 K": [0.15, 0.18, 0.92, 8.5]}, "conductivity_over_relaxation_time_by_axis_1e18_per_ohm_m_s": {"a": {"300 K": [0.018, 0.18, 1.7, 16], "600 K": [0.017, 0.15, 1.4, 13], "900 K": [0.15, 0.2, 1.2, 11]}, "b": {"300 K": [0.015, 0.15, 1.5, 13], "600 K": [0.015, 0.12, 1.2, 11], "900 K": [0.18, 0.21, 0.99, 9.2]}, "c": {"300 K": [0.0085, 0.085, 0.83, 7.0], "600 K": [0.0085, 0.065, 0.64, 5.8], "900 K": [0.12, 0.13, 0.54, 5.0]}}, "undoped_seebeck_coefficient_microvolt_per_K": {"600 K": -145, "900 K": -70}, "undoped_seebeck_coefficient_with_scattering_by_density_of_states_microvolt_per_K": {"600 K": -48, "900 K": -28}, "undoped_seebeck_coefficient_by_axis_microvolt_per_K": {"a": {"600 K": -508, "900 K": -358}, "b": {"600 K": -50, "900 K": 18}, "c": {"600 K": 149, "900 K": 125}}, "undoped_conductivity_over_relaxation_time_1e18_per_ohm_m_s": {"600 K": 0.0073, "900 K": 0.15}, "undoped_conductivity_over_relaxation_time_by_axis_1e18_per_ohm_m_s": {"a": {"600 K": 0.0072, "900 K": 0.14}, "b": {"600 K": 0.0086, "900 K": 0.18}, "c": {"600 K": 0.0061, "900 K": 0.12}}, "undoped_carriers_of_each_sign_per_cm3": {"600 K": 3.9e+17, "900 K": 9.3e+18}, "fermi_level_above_the_conduction_band_bottom_eV": {"300 K": [-0.15, -0.09, -0.02, 0.06], "600 K": [-0.35, -0.23, -0.11, 0.02], "900 K": [-0.4, -0.36, -0.22, -0.02]}, "conductivity_mass_in_electron_masses": {"300 K": [2.0, 2.0, 2.1, 2.4], "600 K": [2.6, 2.6, 2.6, 2.8], "900 K": [3.1, 3.1, 3.1, 3.3]}, "seebeck_mass_in_electron_masses": {"300 K": [4.9, 4.9, 4.9, 4.8], "600 K": [4.4, 4.4, 4.3, 4.1], "900 K": [3.7, 3.7, 3.7, 3.5]}, "highest_power_factor_over_relaxation_time_1e10_W_per_m_K2_s": {"300 K": 20, "600 K": 33, "900 K": 37}, "doping_at_that_power_factor_per_cm3": {"300 K": 6e+20, "600 K": 1e+21, "900 K": 1e+21}, "seebeck_coefficient_at_that_power_factor_microvolt_per_K": {"300 K": -162, "600 K": -183, "900 K": -210}, "gap_of_these_bands_eV": 0.8}, "structure": {"cell": {"a": 8.892, "b": 6.124, "c": 5.299}, "sites": [["Bi", "4c", 0.1832, 0.25, 0.5123], ["Cu", "4a", 0, 0, 0], ["O", "4c", 0.4266, 0.25, 0.6507], ["O", "8d", 0.1701, 0.4963, 0.8163]], "relaxed_in": "r²SCAN", "starting_structure": "a calculated one from the Alexandria database"}, "ground_state": {"method": "r²SCAN", "program": "dft", "energy_above_hull_meV_per_atom": 28, "magnetic_order": "none"}, "notes_on_the_results": {"notes": ["The undoped crystal's own electrons and holes change the coefficient by 10 μV/K or more up to 10¹⁸ per cm³ at 600 K and up to 10¹⁹ at 900 K, and the second set's often at heavier doping and lower temperature too. Those values hang on the gap, and on giving electrons and holes the same relaxation time. r²SCAN usually makes a gap too narrow.", "The bands have a gap of 0.80 eV, against a gap of 0.81 eV without spin–orbit coupling.", "Within 0.3 eV of their bottom, the conduction bands have minima at a point near k = (0, 0.25, 0.24) (4 valleys), at the zone-boundary point k = (0, 0.5, 0.5) (one valley, 0.05 eV higher), at Γ (one valley, 0.15 eV higher), at the zone-boundary point k = (0.5, 0, 0.5) (one valley, 0.16 eV higher) and further off at other points. Here k is in the reciprocal axes of the conventional cell. Valleys with a barrier of under 15 meV between them count as one. Where two bands cross, the interpolation can make the crossing look like a valley.", "The sums count the calculated bands' states within 1.2 eV of the band edges, with BoltzTraP2's limit on the Fermi function's argument (fd._FD_XMAX) set to 60. For the second set, our script finds the mean squared velocity at each energy in bins of 0.005 meV, on up to eight randomly shifted k-meshes.", "BoltzTraP2 interpolated the bands from 396 k-points that symmetry leaves distinct, and misses further points near the edges by about 1 meV. The crystal's lattice planes lie up to 8.9 Å apart, so each k-point near a band edge was put on a line of 12 across the zone, at right angles to those planes. As a check, the sums were repeated with lines of half as many, and with a Fourier series that is smoother from one line to the next, each time with other random shifts. That changes the given tables of Seebeck coefficients and conductivities by 5% or less, with a coefficient's size taken as at least 86 μV/K and at most 500.", "The undoped values hang on the gap, and the coefficient above all on the assumption that electrons and holes have the same relaxation time. At 300 K so few carriers cross the gap that they aren't given.", "The highest power factor is sought among the dopings of 10¹⁷ to 10²¹ per cm³ that give the coefficient the carriers' own sign, and leave the Fermi level within 0.5 eV of the gap. At 600 and 900 K it is still rising at one of those limits.", "The remaining notes are on the crystal's structure and ground state.", "The crystal's relaxation moved far from the starting structure."]}, "run_times": {"this_property": ["r²SCAN+SOC single point with band energies, 3 runs (20 atoms, 72 k-points): from 21 s (bands at 9 k-points) to 97 s (bands at 163 k-points) on 16 vCPUs (AMD EPYC), summing to 2.6 min.", "r²SCAN+SOC single point with band energies, 2 runs (20 atoms, 72 k-points, bands at 120 k-points): 2.3 to 2.7 min each on 16 vCPUs (Intel Xeon).", "BoltzTraP2, band interpolation and Boltzmann transport, 3 runs (20 atoms, 14 bands): from 11 s (396 irreducible k-points) to 20 s (220 irreducible k-points) on 4 vCPUs (AMD EPYC), summing to 50 s.", "BoltzTraP2, band interpolation and search for valleys (20 atoms, 14 bands, 162 irreducible k-points): 2 s on 4 vCPUs (Intel Xeon).", "Together these used 2.1 vCPU-hours."]}}